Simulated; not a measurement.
{"formula": "K2BaInAs2", "space_group": "Pmc2_1", "property": "relaxed structure and formation energy", "method": {"name": "r²SCAN+rVV10", "program": "dft"}, "notes": ["A learned potential took the relaxation's first steps, and DFT finished it. No distortion of lower symmetry was looked for, except any that an order of spins or orbitals brings, so the crystal may be unstable against one.", "The hull is built from a list of measured and predicted phases of these elements, in the same method. Most of those were relaxed by a learned potential and then loosely by DFT, which in a few left the potential's cell as it was.", "The states at the Fermi level are averaged over about 0.1 eV.", "A label such as K1 counts that element's sites, in the structure's order.", "The formation energy is relative to bcc K, bcc Ba, fcc In and grey As.", "Our list of phases has no other structure of this formula, so none was compared."], "values": {"formation_energy_eV_per_atom": -0.777, "energy_above_hull_meV_per_atom": 37, "cohesive_energy_eV_per_atom": 2.92, "band_gap_eV": 0.0, "states_at_fermi_level_per_eV_per_atom": 0.22, "unenhanced_sommerfeld_coefficient_mJ_per_K2_per_mol_of_atoms": 0.52, "density_g_per_cm3": 4.15, "volume_Å3_per_atom": 32.04, "magnetic_order": "none", "dimensions_of_bonding": 3, "is_polar": true, "nearest_neighbours_Å": {"In–As": 2.69, "K–As": 3.32, "Ba–As": 3.34}, "neighbours": {"K1": "4 As (1 at 3.32, 2 at 3.33 and 1 at 3.47 Å) [KAs₄, with angles of 88, 106, 112 and 120°]", "K2": "5 As (1 at 3.54, 2 at 3.59 and 2 at 3.71 Å) and 2 K at 3.69 Å", "Ba": "5 As (1 at 3.34, 2 at 3.35 and 2 at 3.39 Å) [distorted BaAs₅ square pyramid]", "In": "3 As (1 at 2.69 and 2 at 2.79 Å) [InAs₃ trigonal pyramid]", "As1": "2 In at 2.79 Å (111° apart), 6 K at 3.32 to 3.71 Å and 1 Ba at 3.34 Å", "As2": "1 In at 2.69 Å, 3 K (2 at 3.33 and 1 at 3.54 Å) and 4 Ba (2 at 3.35 and 2 at 3.39 Å)"}, "shortest_distances_of_other_pairs_Å": {"K–Ba": 3.52, "Ba–In": 3.63, "K–In": 3.71}, "lowest_mixture_of_other_formulas": [{"formula": "K6InAs3", "space_group": "P1", "share_of_atoms": 0.4, "formation_energy_eV_per_atom": -0.576, "structure_is_by_analogy": true}, {"formula": "Ba3InAs3", "space_group": "Pnma", "share_of_atoms": 0.373, "formation_energy_eV_per_atom": -1.234, "structure_is_from": "the Materials Project"}, {"formula": "K3InAs2", "space_group": "Ibam", "share_of_atoms": 0.16, "formation_energy_eV_per_atom": -0.604, "structure_is_by_analogy": true}, {"formula": "K2BaIn7", "space_group": "Cmcm", "share_of_atoms": 0.067, "formation_energy_eV_per_atom": -0.402, "structure_is_by_analogy": true}], "energy_above_that_mixture_meV_per_atom": 37}, "structure": {"cell": {"a": 4.604, "b": 9.204, "c": 9.073}, "sites": [["K", "2a", 0, 0.1804, 0], ["K", "2b", 0.5, 0.0814, 0.3245], ["Ba", "2a", 0, 0.4507, 0.3959], ["In", "2b", 0.5, 0.3081, 0.7066], ["As", "2a", 0, 0.1609, 0.6177], ["As", "2b", 0.5, 0.4111, 0.124]], "relaxed_in": "r²SCAN+rVV10", "before_relaxation": {"source": "a calculated one from the Alexandria database", "space_group": "Pmc2_1", "cell": {"a": 4.747, "b": 9.391, "c": 9.038}, "sites": [["K", "2a", 0, 0.1773, 0], ["K", "2b", 0.5, 0.0832, 0.3259], ["Ba", "2a", 0, 0.4487, 0.3891], ["In", "2b", 0.5, 0.3111, 0.703], ["As", "2a", 0, 0.1665, 0.619], ["As", "2b", 0.5, 0.4092, 0.1119]]}}, "notes_on_the_results": {"notes": ["Through its 5 As, Ba shares edges with 4 Ba and 2 In, and corners with 4 Ba (Ba–As–Ba 151°) and 2 In. Through its 3 As, In shares edges with 2 Ba, and corners with 2 Ba and 2 In (In–As–In 111°). That count leaves out K.", "No moments survive from a start with parallel spins.", "It has no gap, as the valence and conduction bands overlap, by at least 0.57 eV."], "on_the_method": {"known_error": "On compounds with a large volume per atom in our tests, it missed measured formation enthalpies by 0.06 eV per atom and volumes by 1.7% on average. Its competing phases and elements may have used any of our builds. Put on one zero, their energies agreed within 0.13 meV per atom in nine of ten, but about one magnetic run in fifty ended in another state."}}, "run_times": {"relaxation_and_ground_state": ["The learned potential PET-MAD, first guess at the structure, which DFT may not use (12 atoms): 15 s on 4 vCPUs (AMD EPYC).", "r²SCAN+rVV10 single point, 2 runs (12 atoms): 23 s (90 k-points, light settings) and 42 s (24 k-points, spin-polarised) on 4 vCPUs (Intel Xeon).", "r²SCAN+rVV10 single point, 2 runs (12 atoms): 17 s (90 k-points, spin-polarised, light settings) and 19 s (224 k-points) on 16 vCPUs (Intel Xeon).", "r²SCAN+rVV10 relaxation (12 atoms, 108 k-points, 6 steps): 12 s on 16 vCPUs (AMD EPYC).", "r²SCAN+rVV10 single point with band energies, 3 runs (12 atoms, 108 k-points): from 14 s (bands at 22 k-points) to 55 s (bands at 349 k-points) on 16 vCPUs (Intel Xeon), summing to 1.9 min.", "r²SCAN+rVV10 single point with band energies (12 atoms, 108 k-points, bands at 7 k-points): 32 s on 4 vCPUs (Intel Xeon).", "Together these used 50 vCPU-minutes."]}}